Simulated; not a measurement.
{"formula": "SrAsS3", "space_group": "P1", "property": "spin–orbit splittings at the band edges", "method": {"name": "r²SCAN with spin–orbit coupling", "program": "dft", "known_error": "In our tests on 11 semiconductors with no atom heavier than tellurium, r²SCAN's split-off energies were typically 5% under the measured ones (in Carrier and Wei, arXiv:cond-mat/0403409), while its gaps are usually too narrow, and its spin splittings have had only one test against measurement (Sakano et al., arXiv:1205.3005)."}, "notes": ["The bands, and so the gap, were made self-consistent with spin–orbit coupling, with no atom moved.", "Coordinates of k are in the reciprocal axes of the conventional cell.", "The remaining notes are on the crystal's structure and ground state.", "The gap in r²SCAN+rVV10 is typically 20 to 30% too narrow, by our tests."], "structure": {"cell": {"a": 5.313, "b": 6.958, "c": 8.044, "alpha": 78.35, "beta": 87.35, "gamma": 70.89}, "sites": [["Sr", "1a", 0, 0, 0], ["Sr", "1a", 0.2283, 0.3396, 0.3393], ["As", "1a", 0.0034, 0.7975, 0.4621], ["As", "1a", 0.1028, 0.485, 0.857], ["S", "1a", 0.2461, 0.7445, 0.7213], ["S", "1a", 0.3553, 0.7338, 0.2993], ["S", "1a", 0.4094, 0.2258, 0.0071], ["S", "1a", 0.8179, 0.1335, 0.3674], ["S", "1a", 0.8229, 0.6128, 0.0414], ["S", "1a", 0.9489, 0.3487, 0.6848]], "relaxed_in": "r²SCAN+rVV10", "starting_structure": "a calculated one from the Alexandria database"}, "values": {"r²SCAN_gap_without_the_coupling_eV": 1.9, "r²SCAN_gap_with_the_coupling_eV": 1.9, "valence_top_at": "near k = (0.5, 0.08, 0.5)", "conduction_bottom_at": "near k = (0.12, 0.07, −0.07)", "valence_spin_splitting_meV": 5, "valence_spin_splitting_coefficient_α_eV_Å": "under 0.05", "conduction_spin_splitting_meV": 12}, "ground_state": {"method": "r²SCAN+rVV10", "program": "dft", "energy_above_hull_meV_per_atom": 102, "magnetic_order": "none"}, "notes_on_the_results": {"notes": ["Without the coupling, neither edge is a threefold level that lies clear of the other bands, so no split-off energy is given.", "Spins at the valence edge: the band's two branches lie 4.7 meV apart. The edge lies 0.081 Å⁻¹ from the zone-boundary point k = (0.5, 0, −0.5), where time reversal makes them meet, and under 1 meV higher than the band there. Near that point they have no splitting that is linear in k, or one with a coefficient under 0.05 eV Å. The fit gives about 0.034, which is too small to be resolved here.", "Spins at the conduction edge: the band's two branches lie 12 meV apart. The edge lies 0.164 Å⁻¹ from Γ, where time reversal makes them meet, and 14 meV lower than the band there. That is more than the splitting, so the edge has been moved by something else, and no linear coefficient describes it. Close to Γ the band's branches part by 2αk, with α of 0.06 eV Å roughly along [3 0 −2] and next to nothing across it, which doesn't count as the edge's.", "The remaining notes are on the crystal's structure and ground state.", "The crystal lies 102 meV per atom above another structure of this formula, one built by analogy with a form of SrPS₃, in space group P2_1/c."]}, "run_times": {"this_property": ["r²SCAN single point (10 atoms, 40 k-points): 12 s on 4 vCPUs (AMD EPYC).", "r²SCAN single point (10 atoms, 140 k-points): 14 s on 16 vCPUs (AMD EPYC).", "r²SCAN single point with band energies, 2 runs (10 atoms, 40 k-points): 10 s (bands at 69 k-points) and 12 s (bands at 155 k-points) on 16 vCPUs (AMD EPYC).", "r²SCAN single point with band energies, 2 runs (10 atoms, 40 k-points, bands at 30 k-points): 19 to 22 s each on 4 vCPUs (AMD EPYC).", "r²SCAN+SOC single point with band energies (10 atoms, 40 k-points, with a search for the band edges over many further k-points): 44 s on 16 vCPUs (AMD EPYC).", "Together these used 25 vCPU-minutes."]}}